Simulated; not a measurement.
{"pair": "Na–Cl", "atomic_numbers": [11, 17], "series": ["Short-range repulsion between Na and another atom", "Short-range repulsion between Cl and another atom"], "about": "The energy of two neutral atoms as they're pushed together, over that of the separate atoms in the same method. It sets how an ion scatters and slows in plasma etching, sputtering and implantation. Each value is that of the lowest electronic state found with the nuclei at rest. A real collision can be too fast to stay in that state, and can eject electrons, and in a solid the neighbours change the last few eV.", "method": "All-electron calculations in PySCF, spin-unrestricted, with scalar relativity (spin-free X2C), Gaussian nuclei, density fitting and no spin–orbit coupling. The basis is Dyall's uncontracted all-electron triple-zeta one, to which we added even-tempered diffuse functions, and d and f functions in its gaps. It has no counterpoise correction. Of the functionals, r²SCAN is the main one, and only ωB97M-V has a term for dispersion.", "search": "At each distance r²SCAN searched the spins and the numbers of filled σ, π, δ and φ orbitals, in the like double-zeta basis, with real orbitals and the symmetry C2v. It moved one electron at a time, tried the neighbouring distances' configurations and orbitals, and tried opposite spins on the two atoms. The other methods ranked up to twelve of its configurations within 2 eV of its lowest, in that basis. Its own lowest few and each of theirs were then run in the triple-zeta basis, where each method gives its lowest. They all start from r²SCAN's orbitals, so they can miss a state that it puts higher or lacks, as where Hartree–Fock would part the two spins further, or slide into another of the same symmetry. No solution's stability was tested, so one may be a saddle point, and too high. For each free atom, up to eight within 2 eV were run in every method. A d-block atom was also run from every high-spin filling of its s and d orbitals, and of their hybrids. Under about 100 eV, Hartree–Fock then made a like search of its own for the pair, and gives the lower of its two results. MP2 and CCSD(T) weren't run on that search's states.", "correlated_methods": "CCSD(T) is unrestricted MP2 in the triple-zeta basis, plus the difference between CCSD(T) and MP2 in the double-zeta one, without its highest empty orbitals. For the pair it's the lowest over the configurations that are lowest in r²SCAN, ωB97M-V or MP2. A run with an amplitude over 0.6 has broken down, and isn't counted, for the pair or for an atom. CCSD(T) also needs the same Hartree–Fock determinant in both bases. So under 100 eV it isn't given where a jump in the difference between their MP2 correlation energies suggests otherwise, as at about 0.2% of points. MP2 and CCSD(T) correlate all 28 electrons.", "formulas": "ZBL, Kr–C and Molière aren't calculations of this pair. They're the general screened Coulomb formulas that simulators of sputtering and implantation use, with the last two on Firsov's screening length, as in SDTrimSP's manual (Mutzke et al., report IPP 2019-02).", "numerical_checks": "A sample of 89 pairs was searched again, about twice as widely. Atoms with open d shells are the hardest to search, and there is one such atom in 39 of those pairs, and two in 14. Of the sample's 1845 distances, the second search was over 0.05 eV lower at 5 (at worst by 0.08 eV, for Mg–La at 2.2 Å, or 4% of its energy of 2.11 eV), and the first at 4 (at worst by 0.12 eV, for Br–Zr at 2 Å, or 7.1% of its energy of -1.67 eV). At 24 test geometries of 12 pairs, a much finer grid, exact integrals on the same density, and dropping fewer nearly dependent functions each moved r²SCAN's repulsion by at most 0.004 eV, and at most 0.7%.", "lab_check": "This sort of pair hasn't been checked against measurements, which we have only for pairs of noble gases. Pairs of noble gases missed our check against 26 curves of 14 pairs, which were fitted to the scattering of fast beams between 1954 and 1974, and mostly come from one review (Leonas, Sov. Phys. Usp. 15, 266 (1973)). At the middles of those curves, from 0.4 to 78 eV, r²SCAN's closest approach is off by a mean 5.4% (the mark was 5%, the signed mean is +3.7% and the worst 13%), CCSD(T)'s by 5.4% and the ZBL formula's by 9.7%. In its changes between pairs, of a mean 0.61 Å, r²SCAN is off by 21% (the mark was a third), with the right sign in 219 of the 222 over 0.1 Å.", "free_atoms_in_r²SCAN": {"Na": {"spin": 1, "highest_filled_level_eV": -3.11}, "Cl": {"spin": 1, "highest_filled_level_eV": -8.44}}, "energies_eV": [{"distance_Å": 0.125, "r²SCAN": 9576.7, "LDA": 9562.9, "PBE0": 9575.7, "ωB97M-V": 9579.2, "Hartree–Fock": 9588.8, "MP2": 9578.8, "CCSD(T)": 9580.2, "ZBL": 9129.1, "Kr–C": 9469.6, "Molière": 9059.6}, {"distance_Å": 0.15, "r²SCAN": 7047.5, "LDA": 7034.3, "PBE0": 7046.6, "ωB97M-V": 7049.9, "Hartree–Fock": 7059.2, "MP2": 7050.2, "CCSD(T)": 7051.3, "ZBL": 6655.1, "Kr–C": 6932.2, "Molière": 6641.6}, {"distance_Å": 0.2, "r²SCAN": 4130.7, "LDA": 4119.8, "PBE0": 4129.8, "ωB97M-V": 4132.6, "Hartree–Fock": 4139.4, "MP2": 4132.6, "CCSD(T)": 4133.2, "ZBL": 3884.0, "Kr–C": 4098.7, "Molière": 3943.7}, {"distance_Å": 0.25, "r²SCAN": 2595.6, "LDA": 2586.3, "PBE0": 2594.5, "ωB97M-V": 2596.7, "Hartree–Fock": 2601.6, "MP2": 2596.2, "CCSD(T)": 2596.6, "ZBL": 2458.6, "Kr–C": 2639.5, "Molière": 2564.4}, {"distance_Å": 0.3, "r²SCAN": 1733.1, "LDA": 1724.7, "PBE0": 1731.9, "ωB97M-V": 1733.7, "Hartree–Fock": 1737.7, "MP2": 1733.3, "CCSD(T)": 1733.4, "ZBL": 1642.9, "Kr–C": 1796.7, "Molière": 1774.8}, {"distance_Å": 0.35, "r²SCAN": 1222.2, "LDA": 1215.0, "PBE0": 1221.3, "ωB97M-V": 1223.2, "Hartree–Fock": 1226.4, "MP2": 1222.7, "CCSD(T)": 1223.0, "ZBL": 1142.3, "Kr–C": 1271.5, "Molière": 1285.1}, {"distance_Å": 0.4, "r²SCAN": 906.5, "LDA": 899.8, "PBE0": 905.7, "ωB97M-V": 907.3, "Hartree–Fock": 910.7, "MP2": 907.2, "CCSD(T)": 907.5, "ZBL": 819.2, "Kr–C": 926.3, "Molière": 962.3}, {"distance_Å": 0.45, "r²SCAN": 694.2, "LDA": 688.3, "PBE0": 693.7, "ωB97M-V": 694.7, "Hartree–Fock": 699.8, "MP2": 694.9, "CCSD(T)": 695.2, "ZBL": 602.4, "Kr–C": 690.4, "Molière": 739.1}, {"distance_Å": 0.5, "r²SCAN": 522.7, "LDA": 517.7, "PBE0": 522.1, "ωB97M-V": 522.8, "Hartree–Fock": 526.9, "MP2": 522.7, "CCSD(T)": 522.8, "ZBL": 452.2, "Kr–C": 524.1, "Molière": 578.9}, {"distance_Å": 0.6, "r²SCAN": 292.2, "LDA": 288.6, "PBE0": 291.8, "ωB97M-V": 292.2, "Hartree–Fock": 294.9, "MP2": 291.7, "CCSD(T)": 291.8, "ZBL": 267.8, "Kr–C": 315.8, "Molière": 370.3}, {"distance_Å": 0.7, "r²SCAN": 170.7, "LDA": 167.9, "PBE0": 170.6, "ωB97M-V": 170.8, "Hartree–Fock": 173.1, "MP2": 170.3, "CCSD(T)": 170.4, "ZBL": 166.9, "Kr–C": 199.4, "Molière": 246.2}, {"distance_Å": 0.8, "r²SCAN": 105.2, "LDA": 102.8, "PBE0": 105.1, "ωB97M-V": 105.2, "Hartree–Fock": 107.5, "MP2": 105.0, "CCSD(T)": 105.1, "ZBL": 108.1, "Kr–C": 130.6, "Molière": 168.0}, {"distance_Å": 0.9, "r²SCAN": 68.25, "LDA": 66.08, "PBE0": 68.14, "ωB97M-V": 68.19, "Hartree–Fock": 70.35, "MP2": 68.06, "CCSD(T)": 68.18, "ZBL": 72.06, "Kr–C": 88.04, "Molière": 116.7}, {"distance_Å": 1.0, "r²SCAN": 46.27, "LDA": 44.3, "PBE0": 46.16, "ωB97M-V": 46.16, "Hartree–Fock": 48.36, "MP2": 46.13, "CCSD(T)": 46.26, "ZBL": 49.19, "Kr–C": 60.77, "Molière": 82.2}, {"distance_Å": 1.1, "r²SCAN": 32.34, "LDA": 30.57, "PBE0": 32.25, "ωB97M-V": 32.22, "Hartree–Fock": 34.45, "MP2": 32.26, "CCSD(T)": 32.38, "ZBL": 34.23, "Kr–C": 42.75, "Molière": 58.52}, {"distance_Å": 1.2, "r²SCAN": 22.71, "LDA": 21.12, "PBE0": 22.63, "ωB97M-V": 22.58, "Hartree–Fock": 24.87, "MP2": 22.65, "CCSD(T)": 22.79, "ZBL": 24.22, "Kr–C": 30.53, "Molière": 42.01}, {"distance_Å": 1.3, "r²SCAN": 15.44, "LDA": 14.03, "PBE0": 15.36, "ωB97M-V": 15.29, "Hartree–Fock": 17.48, "MP2": 15.36, "CCSD(T)": 15.51, "ZBL": 17.39, "Kr–C": 22.09, "Molière": 30.38}, {"distance_Å": 1.4, "r²SCAN": 9.749, "LDA": 8.534, "PBE0": 9.679, "ωB97M-V": 9.581, "Hartree–Fock": 11.57, "MP2": 9.634, "CCSD(T)": 9.791, "ZBL": 12.64, "Kr–C": 16.14, "Molière": 22.1}, {"distance_Å": 1.5, "r²SCAN": 5.381, "LDA": 4.365, "PBE0": 5.348, "ωB97M-V": 5.23, "Hartree–Fock": 7.025, "MP2": 5.249, "CCSD(T)": 5.408, "ZBL": 9.304, "Kr–C": 11.89, "Molière": 16.16}, {"distance_Å": 1.6, "r²SCAN": 2.164, "LDA": 1.319, "PBE0": 2.173, "ωB97M-V": 2.042, "Hartree–Fock": 3.675, "MP2": 2.037, "CCSD(T)": 2.195, "ZBL": 6.923, "Kr–C": 8.825, "Molière": 11.87}, {"distance_Å": 1.8, "r²SCAN": -1.693, "LDA": -2.291, "PBE0": -1.618, "ωB97M-V": -1.765, "Hartree–Fock": -0.352, "MP2": -1.787, "CCSD(T)": -1.633, "ZBL": 3.95, "Kr–C": 4.94, "Molière": 6.476}, {"distance_Å": 2.0, "r²SCAN": -3.426, "LDA": -3.872, "PBE0": -3.312, "ωB97M-V": -3.47, "Hartree–Fock": -2.178, "MP2": -3.488, "CCSD(T)": -3.336, "ZBL": 2.336, "Kr–C": 2.813, "Molière": 3.578}], "closest_approach": {"about": "The turning point of a head-on collision with that energy in the centre-of-mass frame, by interpolating each method's energies.", "values": [{"energy_eV": 1, "distance_Å": {"r²SCAN": 1.647, "LDA": 1.613, "PBE0": 1.648, "ωB97M-V": 1.642, "Hartree–Fock": 1.714, "MP2": 1.641, "CCSD(T)": 1.648, "ZBL": 2.35, "Kr–C": 2.379, "Molière": 2.441}, "formulas'_errors_in_%_of_r²SCAN's_distance": {"ZBL": 42.7, "Kr–C": 44.5, "Molière": 48.2}, "of_the_methods_but_Hartree–Fock": {"spread_in_%_of_r²SCAN's_distance": 2.1, "against_ZBL": "all stop the atoms closer together"}}, {"energy_eV": 3, "distance_Å": {"r²SCAN": 1.57, "LDA": 1.541, "PBE0": 1.57, "ωB97M-V": 1.566, "Hartree–Fock": 1.625, "MP2": 1.566, "CCSD(T)": 1.571, "ZBL": 1.903, "Kr–C": 1.977, "Molière": 2.06}, "formulas'_errors_in_%_of_r²SCAN's_distance": {"ZBL": 21.2, "Kr–C": 25.9, "Molière": 31.2}, "of_the_methods_but_Hartree–Fock": {"spread_in_%_of_r²SCAN's_distance": 2.0, "against_ZBL": "all stop the atoms closer together"}}, {"energy_eV": 10, "distance_Å": {"r²SCAN": 1.395, "LDA": 1.371, "PBE0": 1.394, "ωB97M-V": 1.392, "Hartree–Fock": 1.432, "MP2": 1.393, "CCSD(T)": 1.396, "ZBL": 1.476, "Kr–C": 1.558, "Molière": 1.656}, "formulas'_errors_in_%_of_r²SCAN's_distance": {"ZBL": 5.8, "Kr–C": 11.7, "Molière": 18.7}, "of_the_methods_but_Hartree–Fock": {"spread_in_%_of_r²SCAN's_distance": 1.8, "against_ZBL": "all stop the atoms closer together"}}, {"energy_eV": 30, "distance_Å": {"r²SCAN": 1.121, "LDA": 1.105, "PBE0": 1.121, "ωB97M-V": 1.12, "Hartree–Fock": 1.143, "MP2": 1.121, "CCSD(T)": 1.122, "ZBL": 1.138, "Kr–C": 1.205, "Molière": 1.304}, "formulas'_errors_in_%_of_r²SCAN's_distance": {"ZBL": 1.4, "Kr–C": 7.5, "Molière": 16.3}, "of_the_methods_but_Hartree–Fock": {"spread_in_%_of_r²SCAN's_distance": 1.5, "against_ZBL": "all stop the atoms closer together"}}, {"energy_eV": 100, "distance_Å": {"r²SCAN": 0.811, "LDA": 0.806, "PBE0": 0.811, "ωB97M-V": 0.811, "Hartree–Fock": 0.816, "MP2": 0.811, "CCSD(T)": 0.811, "ZBL": 0.819, "Kr–C": 0.867, "Molière": 0.944}, "formulas'_errors_in_%_of_r²SCAN's_distance": {"ZBL": 0.9, "Kr–C": 6.9, "Molière": 16.3}, "of_the_methods_but_Hartree–Fock": {"spread_in_%_of_r²SCAN's_distance": 0.6, "against_ZBL": "all stop the atoms closer together"}}, {"energy_eV": 300, "distance_Å": {"r²SCAN": 0.595, "LDA": 0.593, "PBE0": 0.595, "ωB97M-V": 0.595, "Hartree–Fock": 0.597, "MP2": 0.595, "CCSD(T)": 0.595, "ZBL": 0.577, "Kr–C": 0.611, "Molière": 0.651}, "formulas'_errors_in_%_of_r²SCAN's_distance": {"ZBL": -3.0, "Kr–C": 2.6, "Molière": 9.3}, "of_the_methods_but_Hartree–Fock": {"spread_in_%_of_r²SCAN's_distance": 0.4, "against_ZBL": "all stop the atoms farther apart"}}, {"energy_eV": 1000, "distance_Å": {"r²SCAN": 0.3829, "LDA": 0.3817, "PBE0": 0.3827, "ωB97M-V": 0.383, "Hartree–Fock": 0.3835, "MP2": 0.383, "CCSD(T)": 0.383, "ZBL": 0.3695, "Kr–C": 0.3876, "Molière": 0.3931}, "formulas'_errors_in_%_of_r²SCAN's_distance": {"ZBL": -3.5, "Kr–C": 1.2, "Molière": 2.7}, "of_the_methods_but_Hartree–Fock": {"spread_in_%_of_r²SCAN's_distance": 0.3, "against_ZBL": "all stop the atoms farther apart"}}, {"energy_eV": 3000, "distance_Å": {"r²SCAN": 0.2336, "LDA": 0.2333, "PBE0": 0.2336, "ωB97M-V": 0.2337, "Hartree–Fock": 0.2339, "MP2": 0.2337, "CCSD(T)": 0.2337, "ZBL": 0.2274, "Kr–C": 0.2347, "Molière": 0.2308}, "formulas'_errors_in_%_of_r²SCAN's_distance": {"ZBL": -2.7, "Kr–C": 0.4, "Molière": -1.2}, "of_the_methods_but_Hartree–Fock": {"spread_in_%_of_r²SCAN's_distance": 0.2, "against_ZBL": "all stop the atoms farther apart"}}]}, "momentum_transfer_cross_section": {"about": "The classical scattering integral of 1 − cos θ over the impact area, at that energy in the centre-of-mass frame, by our own quadrature. A calculated curve counts only where it's positive, so the pair's attraction is left out. The nuclear stopping is the energy that the moving atom loses to one at rest, integrated over the impact area, and so is that area times half its loss in a head-on collision. It's for the elements' mean masses, and leaves out electronic stopping.", "values": [{"energy_eV": 100, "area_Å²": {"r²SCAN": 2.59, "LDA": 2.54, "PBE0": 2.58, "ωB97M-V": 2.59, "Hartree–Fock": 2.64, "MP2": 2.58, "CCSD(T)": 2.59, "ZBL": 2.61, "Kr–C": 2.93, "Molière": 3.48}, "formulas'_errors_in_%_of_r²SCAN's_area": {"ZBL": 0.8, "Kr–C": 13.3, "Molière": 34.4}, "nuclear_stopping": {"Na on Cl": {"energy_in_the_laboratory_eV": 165, "eV_Å²": {"r²SCAN": 204.0, "ZBL": 205.0}}, "Cl on Na": {"energy_in_the_laboratory_eV": 254, "eV_Å²": {"r²SCAN": 314.0, "ZBL": 316.0}}}}, {"energy_eV": 300, "area_Å²": {"r²SCAN": 1.39, "LDA": 1.38, "PBE0": 1.39, "ωB97M-V": 1.39, "Hartree–Fock": 1.4, "MP2": 1.39, "CCSD(T)": 1.39, "ZBL": 1.35, "Kr–C": 1.52, "Molière": 1.77}, "formulas'_errors_in_%_of_r²SCAN's_area": {"ZBL": -2.7, "Kr–C": 9.1, "Molière": 27.3}, "nuclear_stopping": {"Na on Cl": {"energy_in_the_laboratory_eV": 495, "eV_Å²": {"r²SCAN": 328.0, "ZBL": 320.0}}, "Cl on Na": {"energy_in_the_laboratory_eV": 763, "eV_Å²": {"r²SCAN": 507.0, "ZBL": 493.0}}}}, {"energy_eV": 1000, "area_Å²": {"r²SCAN": 0.647, "LDA": 0.643, "PBE0": 0.646, "ωB97M-V": 0.647, "Hartree–Fock": 0.65, "MP2": 0.647, "CCSD(T)": 0.647, "ZBL": 0.589, "Kr–C": 0.654, "Molière": 0.706}, "formulas'_errors_in_%_of_r²SCAN's_area": {"ZBL": -9.0, "Kr–C": 1.1, "Molière": 9.2}, "nuclear_stopping": {"Na on Cl": {"energy_in_the_laboratory_eV": 1649, "eV_Å²": {"r²SCAN": 509.0, "ZBL": 463.0}}, "Cl on Na": {"energy_in_the_laboratory_eV": 2542, "eV_Å²": {"r²SCAN": 785.0, "ZBL": 714.0}}}}, {"energy_eV": 3000, "area_Å²": {"r²SCAN": 0.257, "LDA": 0.256, "PBE0": 0.256, "ωB97M-V": 0.257, "Hartree–Fock": 0.257, "MP2": 0.257, "CCSD(T)": 0.257, "ZBL": 0.242, "Kr–C": 0.262, "Molière": 0.262}, "formulas'_errors_in_%_of_r²SCAN's_area": {"ZBL": -5.9, "Kr–C": 2.1, "Molière": 2.0}, "nuclear_stopping": {"Na on Cl": {"energy_in_the_laboratory_eV": 4946, "eV_Å²": {"r²SCAN": 606.0, "ZBL": 570.0}}, "Cl on Na": {"energy_in_the_laboratory_eV": 7626, "eV_Å²": {"r²SCAN": 934.0, "ZBL": 879.0}}}}]}, "electronic_states": {"about": "In r²SCAN. The screening is the energy as a share of the bare nuclei's repulsion. The spin is the excess of electrons with one spin over those with the other, or 2S. Where S² is well over S(S + 1), the determinant mixes several spin states, and its spin needn't be the true ground state's. Other methods' spins are given where their lowest configuration's differs. A dipole is positive if the second atom's end is. The next configuration's energy is over the lowest's, and is given only where one that was run lies within 1 eV. It has to differ in its numbers of σ, π, δ or φ electrons, or of doubly filled orbitals.", "values": [{"distance_Å": 0.125, "screening": 0.445, "electrons": "14 σ, 12 π, 2 δ", "spin": 0, "S²": 1.0, "highest_filled_level_eV": -3.72, "dipole_D": 3.94, "spin_in_other_methods": {"LDA": 2, "PBE0": 2, "ωB97M-V": 2, "Hartree–Fock": 2, "MP2": 2, "CCSD(T)": 2}, "next_configuration_eV": 0.53, "starts_tried": 15}, {"distance_Å": 0.15, "screening": 0.393, "electrons": "14 σ, 12 π, 2 δ", "spin": 0, "S²": 1.0, "highest_filled_level_eV": -4.02, "dipole_D": 3.94, "spin_in_other_methods": {"LDA": 2, "PBE0": 2, "ωB97M-V": 2, "Hartree–Fock": 2, "MP2": 2, "CCSD(T)": 2}, "starts_tried": 14}, {"distance_Å": 0.2, "screening": 0.307, "electrons": "14 σ, 12 π, 2 δ", "spin": 0, "S²": 1.0, "highest_filled_level_eV": -4.46, "dipole_D": 4.07, "spin_in_other_methods": {"LDA": 2, "PBE0": 2, "ωB97M-V": 2, "Hartree–Fock": 2, "MP2": 2, "CCSD(T)": 2}, "starts_tried": 12}, {"distance_Å": 0.25, "screening": 0.241, "electrons": "14 σ, 12 π, 2 δ", "spin": 0, "S²": 1.0, "highest_filled_level_eV": -4.65, "dipole_D": 4.31, "spin_in_other_methods": {"LDA": 2, "PBE0": 2, "ωB97M-V": 2, "Hartree–Fock": 2, "MP2": 2, "CCSD(T)": 2}, "next_configuration_eV": 0.71, "starts_tried": 14}, {"distance_Å": 0.3, "screening": 0.193, "electrons": "14 σ, 12 π, 2 δ", "spin": 0, "S²": 1.0, "highest_filled_level_eV": -4.56, "dipole_D": 4.74, "spin_in_other_methods": {"LDA": 2, "PBE0": 2, "ωB97M-V": 2, "Hartree–Fock": 2, "MP2": 2, "CCSD(T)": 2}, "next_configuration_eV": 0.05, "starts_tried": 23}, {"distance_Å": 0.35, "screening": 0.159, "electrons": "14 σ, 12 π, 2 δ", "spin": 4, "S²": 6.0, "highest_filled_level_eV": -5.06, "dipole_D": -0.38, "starts_tried": 19}, {"distance_Å": 0.4, "screening": 0.135, "electrons": "14 σ, 12 π, 2 δ", "spin": 4, "S²": 6.0, "highest_filled_level_eV": -4.6, "dipole_D": -0.24, "spin_in_other_methods": {"LDA": 2, "ωB97M-V": 2}, "next_configuration_eV": 0.22, "starts_tried": 20}, {"distance_Å": 0.45, "screening": 0.116, "electrons": "15 σ, 12 π, 1 δ", "spin": 2, "S²": 2.01, "highest_filled_level_eV": -4.3, "dipole_D": -0.7, "spin_in_other_methods": {"ωB97M-V": 0, "MP2": 0, "CCSD(T)": 0}, "next_configuration_eV": 0.44, "starts_tried": 12}, {"distance_Å": 0.5, "screening": 0.0971, "electrons": "16 σ, 12 π", "spin": 0, "S²": 0.0, "highest_filled_level_eV": -4.91, "dipole_D": -0.24, "starts_tried": 11}, {"distance_Å": 0.6, "screening": 0.0651, "electrons": "16 σ, 12 π", "spin": 0, "S²": 0.0, "highest_filled_level_eV": -5.05, "dipole_D": -1.07, "starts_tried": 7}, {"distance_Å": 0.7, "screening": 0.0444, "electrons": "16 σ, 12 π", "spin": 0, "S²": 0.0, "highest_filled_level_eV": -5.0, "dipole_D": -1.36, "starts_tried": 6}, {"distance_Å": 0.8, "screening": 0.0313, "electrons": "16 σ, 12 π", "spin": 0, "S²": 0.0, "highest_filled_level_eV": -4.8, "dipole_D": -1.31, "starts_tried": 6}, {"distance_Å": 0.9, "screening": 0.0228, "electrons": "16 σ, 12 π", "spin": 0, "S²": 0.0, "highest_filled_level_eV": -4.58, "dipole_D": -1.21, "starts_tried": 6}, {"distance_Å": 1.0, "screening": 0.0172, "electrons": "16 σ, 12 π", "spin": 0, "S²": 0.0, "highest_filled_level_eV": -4.43, "dipole_D": -1.3, "starts_tried": 6}, {"distance_Å": 1.1, "screening": 0.0132, "electrons": "16 σ, 12 π", "spin": 0, "S²": 0.0, "highest_filled_level_eV": -4.34, "dipole_D": -1.79, "starts_tried": 6}, {"distance_Å": 1.2, "screening": 0.0101, "electrons": "16 σ, 12 π", "spin": 0, "S²": 0.0, "highest_filled_level_eV": -4.32, "dipole_D": -2.74, "starts_tried": 6}, {"distance_Å": 1.3, "screening": 0.00745, "electrons": "16 σ, 12 π", "spin": 0, "S²": 0.0, "highest_filled_level_eV": -4.38, "dipole_D": -3.97, "starts_tried": 6}, {"distance_Å": 1.4, "screening": 0.00507, "electrons": "16 σ, 12 π", "spin": 0, "S²": 0.0, "highest_filled_level_eV": -4.59, "dipole_D": -5.1, "starts_tried": 5}, {"distance_Å": 1.5, "screening": 0.003, "electrons": "16 σ, 12 π", "spin": 0, "S²": 0.0, "highest_filled_level_eV": -4.94, "dipole_D": -5.8, "starts_tried": 5}, {"distance_Å": 1.6, "screening": 0.00129, "electrons": "16 σ, 12 π", "spin": 0, "S²": 0.0, "highest_filled_level_eV": -5.34, "dipole_D": -6.22, "starts_tried": 5}, {"distance_Å": 1.8, "screening": -0.00113, "electrons": "16 σ, 12 π", "spin": 0, "S²": 0.0, "highest_filled_level_eV": -5.87, "dipole_D": -6.83, "starts_tried": 5}, {"distance_Å": 2.0, "screening": -0.00254, "electrons": "16 σ, 12 π", "spin": 0, "S²": 0.0, "highest_filled_level_eV": -5.94, "dipole_D": -7.48, "starts_tried": 5}]}, "convergence_with_the_basis": [{"distance_Å": 0.25, "r²SCAN_eV": {"double_zeta": 2614.2, "triple_zeta": 2595.6, "quadruple_zeta": 2594.5}, "triple_over_quadruple_in_%": 0.0}, {"distance_Å": 0.6, "r²SCAN_eV": {"double_zeta": 294.2, "triple_zeta": 292.2, "quadruple_zeta": 292.0}, "triple_over_quadruple_in_%": 0.0}, {"distance_Å": 1.1, "r²SCAN_eV": {"double_zeta": 32.78, "triple_zeta": 32.34, "quadruple_zeta": 32.31}, "triple_over_quadruple_in_%": 0.1}, {"distance_Å": 1.6, "r²SCAN_eV": {"double_zeta": 2.15, "triple_zeta": 2.164, "quadruple_zeta": 2.164}, "triple_over_quadruple_in_%": 0.0}], "against_VASP": {"about": "How close VASP's PAW files can come. These are other runs than those above: r²SCAN without spin and with Fermi smearing of 0.3 eV, for the pair and its atoms, so that both codes treat spin and occupations alike. The values are free energies. VASP had its PBE-made files, a cubic box of 11 Å and the stated cutoff. Its error is against PySCF with all electrons, and includes those of its frozen cores, its overlapping spheres, its cutoff and its box, and that of PySCF's basis. The box's reached 3.5% in tests with Cs, at 3 eV. VASP's error is given as a percentage only where the all-electron repulsion is over 3 eV. A null is a run that didn't converge or finish, as VASP's may not where its spheres overlap far.", "values": [{"distance_Å": 0.7, "all_electrons_eV": 171.0, "VASP_eV": {"Na and Cl at 400 eV": 68.12, "Na_pv and Cl at 400 eV": 136.4, "Na_sv_GW and Cl_h at 900 eV": 163.5}, "error_in_%": {"Na and Cl at 400 eV": -60.2, "Na_pv and Cl at 400 eV": -20.2, "Na_sv_GW and Cl_h at 900 eV": -4.4}}, {"distance_Å": 0.8, "all_electrons_eV": 105.5, "VASP_eV": {"Na and Cl at 400 eV": 57.61, "Na_pv and Cl at 400 eV": 87.12, "Na_sv_GW and Cl_h at 900 eV": 101.7}, "error_in_%": {"Na and Cl at 400 eV": -45.4, "Na_pv and Cl at 400 eV": -17.4, "Na_sv_GW and Cl_h at 900 eV": -3.6}}, {"distance_Å": 0.9, "all_electrons_eV": 68.47, "VASP_eV": {"Na and Cl at 400 eV": 49.43, "Na_pv and Cl at 400 eV": 58.95, "Na_sv_GW and Cl_h at 900 eV": 66.64}, "error_in_%": {"Na and Cl at 400 eV": -27.8, "Na_pv and Cl at 400 eV": -13.9, "Na_sv_GW and Cl_h at 900 eV": -2.7}}, {"distance_Å": 1.0, "all_electrons_eV": 46.48, "VASP_eV": {"Na and Cl at 400 eV": 41.32, "Na_pv and Cl at 400 eV": 42.06, "Na_sv_GW and Cl_h at 900 eV": 46.03}, "error_in_%": {"Na and Cl at 400 eV": -11.1, "Na_pv and Cl at 400 eV": -9.5, "Na_sv_GW and Cl_h at 900 eV": -1.0}}, {"distance_Å": 1.1, "all_electrons_eV": 32.56, "VASP_eV": {"Na and Cl at 400 eV": 32.8, "Na_pv and Cl at 400 eV": 30.82, "Na_sv_GW and Cl_h at 900 eV": 32.92}, "error_in_%": {"Na and Cl at 400 eV": 0.7, "Na_pv and Cl at 400 eV": -5.3, "Na_sv_GW and Cl_h at 900 eV": 1.1}}, {"distance_Å": 1.2, "all_electrons_eV": 22.93, "VASP_eV": {"Na and Cl at 400 eV": 24.46, "Na_pv and Cl at 400 eV": 22.34, "Na_sv_GW and Cl_h at 900 eV": 23.5}, "error_in_%": {"Na and Cl at 400 eV": 6.7, "Na_pv and Cl at 400 eV": -2.6, "Na_sv_GW and Cl_h at 900 eV": 2.5}}, {"distance_Å": 1.3, "all_electrons_eV": 15.66, "VASP_eV": {"Na and Cl at 400 eV": 16.99, "Na_pv and Cl at 400 eV": 15.49, "Na_sv_GW and Cl_h at 900 eV": 16.14}, "error_in_%": {"Na and Cl at 400 eV": 8.5, "Na_pv and Cl at 400 eV": -1.1, "Na_sv_GW and Cl_h at 900 eV": 3.1}}, {"distance_Å": 1.4, "all_electrons_eV": 9.968, "VASP_eV": {"Na and Cl at 400 eV": 10.84, "Na_pv and Cl at 400 eV": 9.967, "Na_sv_GW and Cl_h at 900 eV": 10.34}, "error_in_%": {"Na and Cl at 400 eV": 8.7, "Na_pv and Cl at 400 eV": 0.0, "Na_sv_GW and Cl_h at 900 eV": 3.8}}, {"distance_Å": 1.5, "all_electrons_eV": 5.603, "VASP_eV": {"Na and Cl at 400 eV": 6.109, "Na_pv and Cl at 400 eV": 5.665, "Na_sv_GW and Cl_h at 900 eV": 5.918}, "error_in_%": {"Na and Cl at 400 eV": 9.0, "Na_pv and Cl at 400 eV": 1.1, "Na_sv_GW and Cl_h at 900 eV": 5.6}}, {"distance_Å": 1.6, "all_electrons_eV": 2.387, "VASP_eV": {"Na and Cl at 400 eV": 2.655, "Na_pv and Cl at 400 eV": 2.458, "Na_sv_GW and Cl_h at 900 eV": 2.674}}, {"distance_Å": 1.8, "all_electrons_eV": -1.47, "VASP_eV": {"Na and Cl at 400 eV": -1.425, "Na_pv and Cl at 400 eV": -1.409, "Na_sv_GW and Cl_h at 900 eV": -1.238}}]}, "run_times": ["a free atom's levels in PySCF, in r²SCAN and then Hartree–Fock, to choose its frozen core, 2 runs (1 atoms): 2 to 3 s each on 16 vCPUs (AMD EPYC).", "all-electron runs of a free atom in PySCF: a search of its configurations in r²SCAN, and then LDA, PBE0, ωB97M-V, Hartree–Fock, MP2 and CCSD(T), 2 runs (1 atoms): 9 to 11 s each on 16 vCPUs (AMD EPYC).", "all-electron runs of the pair at each distance in PySCF: a search of its configurations in r²SCAN, and then LDA, PBE0, ωB97M-V, Hartree–Fock, MP2 and CCSD(T) (2 atoms): 720 s on 16 vCPUs (AMD EPYC).", "a search of the pair's configurations, in all-electron Hartree–Fock in PySCF (2 atoms): 57 s on 16 vCPUs (Intel Xeon).", "all-electron r²SCAN single points without spin in PySCF, of the pair and its atoms (2 atoms): 32 s on 16 vCPUs (AMD EPYC)."]}